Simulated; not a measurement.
{"formula": "Zn4Si2O7(OH)2·H2O", "space_group": "Imm2", "property": "the thermal expansion, the Grüneisen parameter, and the volume and bulk modulus when warm", "method": {"name": "quasi-harmonic phonons, starting from the crystal as relaxed in r²SCAN", "program": "The DFT code; the learned potential PET-OMAD; the learned potential PET-MAD; the learned potential PET-OMat", "settings": {"functional": "PBEsol", "axes": false}, "run_in": "PBEsol", "in_general": "Phonons at a few wavevectors are calculated with the crystal pulled and pushed, after relaxing it in the chosen functional. Grüneisen's relation gives the expansion, at the volume of 0 K. Further anharmonicity and magnetic disorder are left out. For 50 simple crystals at 300 K, PBEsol and r²SCAN were typically 5–10% off measurement, and one time in ten a quarter off (Adachi, 2009; Corruccini and Gniewek, 1961; others). The DFT code gives the forces and stresses. Our own scripts take the compliance and the phonons by finite differences, and sum over the modes. Learned potentials, on structures that they relaxed, usually guide the choice of wavevectors and swelling."}, "structure": {"cell": {"a": 8.423, "b": 10.719, "c": 5.089}, "sites": [["Zn", "8e", 0.2029, 0.1623, 0], ["H", "4c", 0.3777, 0, 0.1736], ["H", "4c", 0.411, 0, 0.6482], ["Si", "4d", 0, 0.1465, 0.507], ["O", "2a", 0, 0, 0.5937], ["O", "2b", 0, 0.5, 0.027], ["O", "4c", 0.3041, 0, 0.0277], ["O", "4d", 0, 0.165, 0.1911], ["O", "8e", 0.1599, 0.2061, 0.6343]], "relaxed_in": "r²SCAN", "starting_structure": "a measured one from the Crystallography Open Database"}, "values": {"mean_linear_thermal_expansion_at_300_K_by_PBEsol_in_10⁻⁶/K": null, "mean_linear_thermal_expansion_from_300_to_1000_K_by_PBEsol_in_10⁻⁶/K": null, "mean_Grüneisen_parameter_at_300_K_by_PBEsol": null, "thermal_pressure_coefficient_at_300_K_by_PBEsol_in_MPa/K": null, "Reuss_bulk_modulus_at_300_K_by_PBEsol_in_GPa": null, "heat_capacity_at_constant_pressure_at_300_K_by_PBEsol_in_J/(K·mol_of_atoms)": null, "volume_at_300_K_with_vibrations_by_PBEsol_in_Å³_per_atom": null, "mean_linear_thermal_expansion_at_300_K_in_the_full_quasi-harmonic_approximation_by_PBEsol_in_10⁻⁶/K": null, "share_of_the_positive_part_of_the_expansion_at_300_K_that_modes_with_a_negative_Grüneisen_parameter_cancel_by_PBEsol_in_%": null}, "notes_on_the_results": {"notes": ["Thermal expansion, quasi-harmonic to first order, in the DFT code with PBEsol, after relaxing the crystal again in that method, to 11.45 Å³ per atom. There is no quasi-harmonic expansion, since the crystal is unstable at the volume that it has at rest, with an imaginary mode of 121i cm⁻¹ at q = (1/2, 0, 1/2), which has 70% of its kinetic energy on O. Here q is in the reciprocal axes of the conventional cell."]}, "run_times": {"this_calculation": ["PBEsol single point, 51 runs: from 4 s (20 atoms, 45 k-points) to 43 s (20 atoms, 192 k-points) on 4 vCPUs, summing to 17 min.", "PBEsol single point, 104 runs (40 atoms): from 7 s (36 k-points) to 43 s (45 k-points) on 16 vCPUs, summing to 25 min.", "PBEsol relaxation (20 atoms, 45 k-points, 10 steps): 45 s on 4 vCPUs (AMD EPYC).", "PBEsol relaxation (20 atoms, 192 k-points, 2 steps): 10 s on 16 vCPUs (AMD EPYC).", "The learned potential PET-OMAD, relaxation, and quasi-harmonic phonons in supercells (20-atom unit cell): 3.3 min on 4 vCPUs (AMD EPYC).", "The learned potential PET-MAD, relaxation, and quasi-harmonic phonons in supercells (20-atom unit cell): 4.5 min on 4 vCPUs (AMD EPYC).", "The learned potential PET-OMat, relaxation, and quasi-harmonic phonons in supercells (20-atom unit cell): 3.4 min on 4 vCPUs (AMD EPYC).", "The learned potential PET-MAD, search for soft phonons and shears in small supercells, with nothing relaxed (20-atom unit cell, 5 irreducible q-points): 1.9 min on 4 vCPUs (AMD EPYC).", "The learned potential PET-OMat, search for soft phonons and shears in small supercells, with nothing relaxed (20-atom unit cell, 5 irreducible q-points): 99 s on 4 vCPUs (AMD EPYC).", "Together these used 9.0 vCPU-hours."]}}